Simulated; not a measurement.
{"formula": "WFeP8", "space_group": "P-31c", "property": "surface energy and work function", "of": {"face": "(1 0 -1 0)", "termination": "WP2, with 2 P at 0.11 Å beneath it as cut"}, "method": {"name": "r²SCAN on a slab", "program": "dft", "known_error": "In our r²SCAN tests, work functions were 0.2 eV too low on average and up to 0.7 (37 faces of 16 crystals), and five elements' mean surface energies within 21% of measurement; compounds' are untested."}, "notes": ["The surface stress is rough: in our test on one face of a metal, it went from 0.8 to 1.9 N/m with the mesh and the thickness.", "The cut breaks 7.4 P–P (2.24 Å) and 7.4 W–P (2.55 Å) bonds per nm², for the two new faces together.", "The slab is bare and stoichiometric. A learned potential (PET-OMat) chose its cut and starting positions, from which r²SCAN relaxed it. A reconstruction may have been missed, and no other thickness was tried.", "The values leave out spin–orbit coupling.", "The remaining notes are on the crystal's structure and ground state.", "r²SCAN puts the magnetic metals Cr, Fe and Co too low in energy beside many of their compounds, so one that has been made can seem unstable, most of all where that element is among its competing phases."], "caution": "The crystal's structure or ground state is in some doubt; see the notes after the results.", "values": {"surface_energy_J_per_m2": 1.38, "work_function_eV": 4.85, "tensile_surface_stress_averaged_over_directions_N_per_m": -0.7, "outer_atoms_move_out_from_slab_middle_A": {"W": -0.21, "P": -0.04}}, "structure": {"cell": {"a": 6.168, "c": 8.731}, "sites": [["W", "2c", "1/3", "2/3", 0.25], ["Fe", "2b", 0, 0, 0], ["P", "4f", "1/3", "2/3", 0.5347], ["P", "12i", 0.0432, 0.3135, 0.6484]], "relaxed_in": "r²SCAN", "starting_structure": "a guess, made by putting other elements into another crystal's structure, and relaxing or resizing it with learned potentials", "slab": {"atoms": 40, "thickness_A": 10.7, "surface_cell": {"a": 6.17, "b": 8.73, "gamma": 90.0}}}, "ground_state": {"method": "r²SCAN", "program": "dft", "energy_above_hull_meV_per_atom": 66, "magnetic_order": "none"}, "notes_on_the_results": {"notes": ["The remaining notes are on the crystal's structure and ground state.", "The ground state's bands, in r²SCAN, touch or overlap only slightly, and that functional can close a real gap."]}, "run_times": {"this_property": ["The learned potential PET-OMat, first guess at the structure, which DFT may not use (20 atoms): 9 s on 4 vCPUs (AMD EPYC).", "The learned potential PET-OMat, screening and relaxations of candidate slabs, 4 runs: from 1.8 min (at most 112 atoms, 1 face) to 5.1 min (at most 112 atoms, 12 faces) on 16 vCPUs (AMD EPYC), summing to 11 min.", "r²SCAN relaxation in a fixed cell, 4 runs (cell with vacuum): from 29 s (40 atoms, 36 k-points, 6 steps) to 1.8 min (80 atoms, 24 k-points, 8 steps) on 16 vCPUs, summing to 5.2 min.", "r²SCAN single point, 8 runs: from 20 s (20 atoms, 648 k-points) to 2.2 min (40 atoms, 432 k-points) on 16 vCPUs, summing to 10 min.", "Together these used 7.1 vCPU-hours.", "These runs were for 4 cuts of its faces together."]}}